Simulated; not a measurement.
{"formula": "V2O3(SeO4)2", "space_group": "C2/c", "property": "point defect", "of": {"defect": "interstitial H"}, "method": {"name": "HSE06 supercell at one k-point, with the atoms held where r²SCAN left them after a search in PBEsol, and corrected for its size", "program": "VASP 6.6.1, with our DFT code for the band gap and the permittivities, and pydefect 0.10.1 for the correction"}, "notes": ["Charges from +1 to −1 were calculated, in a supercell of 90 atoms whose images lie 9.8 Å apart. There, at one mean-value k-point, away from Γ, VASP relaxed twelve defect structures with PBEsol, and then, with r²SCAN, the best at each charge that the defect held. A relaxation stops, often at its first step in the second functional, once it is predicted to gain under 4 meV more in the first or 8 meV in the second, and that gain is counted. One that runs out of steps may have up to 50 meV left. The size correction (after Kumagai and Oba) uses a static permittivity of 7.6 to 17.9 by axis.", "Only its likeliest places were calculated, so a lower one may have been missed. Only the nearest neighbours are listed, so longer bonds may be left out.", "In such a compound of V, HSE06's gap may be too wide as well as too narrow, and the levels' depths err with it.", "The remaining notes are on the crystal's structure and ground state.", "In our tests on thirteen oxides of pentavalent V, the gap in r²SCAN was from 13% narrower than the measured one to 30% wider, and more often wider."], "caution": "Some of these results are doubtful; see the notes after them.", "values": {"host_band_gap_eV": 3.74, "stable_charges": [1, 0], "transition_levels": [{"charges": "+1/0", "above_valence_band_eV": 2.2, "below_conduction_band_eV": 1.54}]}, "structure": {"cell": {"a": 15.398, "b": 5.567, "c": 9.815, "beta": 111.54}, "sites": [["V", "8f", 0.1214, 0.0863, 0.2933], ["Se", "8f", 0.1467, 0.3647, 0.5995], ["O", "4e", 0, 0.1123, 0.25], ["O", "8f", 0.0909, 0.4059, 0.1254], ["O", "8f", 0.0956, 0.1095, 0.6181], ["O", "8f", 0.1474, 0.3634, 0.4306], ["O", "8f", 0.1514, 0.1157, 0.9113], ["O", "8f", 0.2445, 0.151, 0.2805]], "relaxed_in": "r²SCAN", "starting_structure": "a calculated one from the Materials Project"}, "ground_state": {"method": "r²SCAN", "program": "our DFT code", "energy_above_hull_meV_per_atom": 28, "magnetic_order": "none"}, "notes_on_the_results": {"notes": ["VASP then ran HSE06 on two of the defect's structures and on the perfect cell, with the atoms held. Those are the states that were stable in r²SCAN or might become so, and the hybrid hasn't tested any other charge. The valence-band top is the perfect cell's highest level, moved by r²SCAN's step from its k-point to the true top, and the gap of 3.7 eV is HSE06's by our DFT code.", "As the Fermi level rises through the gap, the defect's charge goes from +1 to 0. (+1/0) lies 2.20 eV above the valence-band top and 1.54 eV below the conduction-band bottom. No negative state was found to be stable in the gap.", "Counting from the valence-band top, the study from r²SCAN's energies, in the same gap, has (+1/0) at 2.44 eV.", "At a charge of +1, it has 1 O at 1.06 Å. At a charge of 0, with one unpaired electron and 74% of the atoms' spin on two V, it has 1 O at 1.00 Å.", "At a charge of +1, HSE06 leaves a force of 1.0 eV/Å, net of any in the perfect cell, on an atom, so that state might gain up to some tenths of an eV by relaxing."], "on_the_method": {"known_error": "This sort of defect wasn't checked systematically, but donors' levels deeper than 0.1 eV were 0.3 eV from measured ones on average, and anion vacancies' 0.5 eV."}}, "run_times": {"this_property": ["Our DFT code, r²SCAN single point (30 atoms, 30 k-points): 16 s on 4 vCPUs (Intel Xeon Platinum 8488C).", "Our DFT code, HSE06 single point with band energies (30 atoms, 30 k-points, bands at 2 k-points): 4.3 min on 16 vCPUs (AMD EPYC).", "Our DFT code, r²SCAN single point with band energies (30 atoms, 60 k-points, bands at 4 k-points): 10 s on 16 vCPUs (AMD EPYC).", "Our DFT code, r²SCAN DFPT Γ-point phonons, permittivity and Born charges with their ground state (30 atoms, 36 k-points, further k-points of its own for the field's response): 6 s on one H100 GPU.", "pydefect, finite-size charge corrections, 13 runs: 2 to 4 s each on 4 vCPUs, summing to 34 s.", "Its runs, timed or not, include those on the perfect crystal, and the semilocal search for the defect's structures."]}}